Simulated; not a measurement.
{"formula": "HgI2", "space_group": "P4_2/nmc", "property": "orbital make-up of the electronic states", "method": {"name": "r²SCAN+rVV10, with Löwdin's projections of the states", "program": "our DFT code", "known_error": "In our tests on 61 crystals, our DFT code and VASP agreed within 0.05 eV on a centre and 1 point on a share nine times in ten, but another choice of orbitals often changes a share by 10 to 60% of itself, and typically moves a centre by 0.1 eV, or by 0.3 for an early metal's d and 0.7 for a metal's p."}, "notes": ["Our DFT code projects the states on free atoms' orbitals, made orthogonal by Löwdin's method, and our own script averages over energy, so counts and shares are approximate.", "A shell's centre is the mean energy of the middle 80% of its filled states, over all its element's atoms, and its marks are the means around their 10% and 90% points. Its count includes its share of the bonds, so a formally empty shell has one too.", "Energies are from the valence-band top, and states are counted down to −17 eV. A shell may have gaps between its marks, so its centre is a mean and needn't be a level. Weight in a distant band can pull a mark far out, and the centre too.", "The shares of the highest filled and the lowest empty state are means over any states that are degenerate with them. Those within 0.3 eV can differ, since a flatter band nearby can outweigh that state.", "These states are calculated without spin–orbit coupling, which would split Hg 5d and I 5p.", "The remaining notes are on the crystal's structure and ground state.", "The gap of a halide in r²SCAN+rVV10 is typically 25 to 35% too narrow, by our tests.", "With spin–orbit coupling a gap in r²SCAN+rVV10 is usually too narrow, so it needn't be nearer the real one than the gap without."], "caution": "Some of these results are doubtful; see the notes after them.", "structure": {"origin_choice": 2, "cell": {"a": 4.4, "c": 12.466}, "sites": [["Hg", "2a", 0.75, 0.25, 0.75], ["I", "4d", 0.25, 0.25, 0.1085]], "relaxed_in": "r²SCAN+rVV10", "starting_structure": "a measured one from the Crystallography Open Database"}, "values": {"filled_shells": {"Hg 5d": {"electrons_per_atom": 10.0, "centre_eV": -6.3, "lower_mark_eV": -6.6, "upper_mark_eV": -5.5}, "I 5p": {"electrons_per_atom": 5.4, "centre_eV": -1.66, "lower_mark_eV": -4.4, "upper_mark_eV": -0.5}}, "shares_within_0.3_eV_of_the_valence_band_top_percent": {"I 5p": 95, "Hg 5d": 4, "the rest": 1}, "shares_within_0.3_eV_of_the_conduction_band_bottom_percent": {"I 5p": 39, "the rest": 61}, "shares_of_the_highest_filled_state_percent": {"I 5p": 95, "Hg 5d": 5}, "shares_of_the_lowest_empty_state_percent": {"I 5p": 35, "the rest": 65}}, "ground_state": {"method": "r²SCAN+rVV10", "program": "our DFT code", "energy_above_hull_meV_per_atom": 0, "magnetic_order": "none"}, "notes_on_the_results": {"notes": ["The rest of the states lies in shells that aren't named, such as most elements' outer s, or in no orbital, as between the atoms. At the conduction-band bottom it is so large that the named shells are a poor description. Most metals' empty p shells aren't projected on, so their neighbours' counts and shares take in part of that weight."]}, "run_times": {"this_property": ["Our DFT code, r²SCAN+rVV10 single point with density of states (6 atoms, 108 k-points, 845-point k-mesh for the density of states): 10 s on 16 vCPUs (AMD EPYC)."]}}